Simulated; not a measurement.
{"series": "A dangling bond takes a halogen from a molecule (the etchant: CH₃F; the atom's end groups: none; the atom's bonds to the solid: 3)", "what_changes": "the surface and its site", "about": "These values are gathered from the members' own records, and the series may have further members that aren't given here. A pair of members is compared in the methods that have both. The methods disagree on it if two put it in opposite orders, each by more than any stated margin, and it's otherwise too close to tell if one is within that margin. Signs are counted likewise. A percentage is null where the mean size is within the margin. Agreement between methods doesn't show that they're right.", "quantities": [{"quantity": "the barrier from the lowest earlier minimum on the surface to the saddle, in eV", "methods_and_checks": ["Plane-wave PAW DFT on slabs in the DFT code, with no zero-point terms. A learned potential proposed the structures, r²SCAN+rVV10 converged them, and any other method is a single point on those. For five abstractions of H from silanes and germane by H or Br atoms in the gas, whose measured activation energies are 0.03 to 0.22 eV, r²SCAN+rVV10 and HSE06-D3(BJ) gave no barrier, and CCSD(T) on r²SCAN+rVV10's paths was 67% too low, so all missed our mark. RPBE has no dispersion term, so can put a state that dispersion binds, as it does a large adsorbed molecule, far too high. The methods' agreement is therefore also counted without it. A value “on a cluster” is a hybrid's on the slab, corrected to the named method on a cluster that is cut from it, and so isn't independent of that hybrid's."], "members": [{"member": "Si(100)-(2×1), with one F on each dimer atom; site 1; (*Si)₂(*SiF)Si", "note": "Its own record lists a doubt. One of its states has partly filled levels, and so no true spin state.", "r²SCAN+rVV10": 0.67, "HSE06-D3(BJ)": 0.83, "rev-vdW-DF2": 0.5, "RPBE": 0.57}, {"member": "Si(111), with one F on each top Si atom; site 1; (*Si)₃Si", "note": "Its own record lists a doubt. One of its states has partly filled levels, and so no true spin state.", "r²SCAN+rVV10": 0.53, "HSE06-D3(BJ)": 0.75, "rev-vdW-DF2": 0.39, "RPBE": 0.6}], "agreement": {"margin": 0.03, "all methods but RPBE": {"on_each_member's_sign": {"agree": 2, "disagree": 0}, "on_each_pair's_order": {"agree": 1, "disagree": 0}}, "all methods": {"on_each_member's_sign": {"agree": 2, "disagree": 0}, "on_each_pair's_order": {"agree": 0, "disagree": 0, "too_close_to_tell": 1}}, "HSE06-D3(BJ) against r²SCAN+rVV10": {"on_each_member's_sign": {"agree": 2, "disagree": 0}, "on_each_pair's_order": {"agree": 1, "disagree": 0}, "mean_difference": 0.19, "mean_absolute_difference_as_percent_of_the_mean_size": 31.7, "mean_absolute_difference_in_changes_between_members_as_percent_of_their_mean_size": 42.9}, "rev-vdW-DF2 against r²SCAN+rVV10": {"on_each_member's_sign": {"agree": 2, "disagree": 0}, "on_each_pair's_order": {"agree": 1, "disagree": 0}, "mean_difference": -0.155, "mean_absolute_difference_as_percent_of_the_mean_size": 25.8, "mean_absolute_difference_in_changes_between_members_as_percent_of_their_mean_size": 21.4}, "RPBE against r²SCAN+rVV10": {"on_each_member's_sign": {"agree": 2, "disagree": 0}, "on_each_pair's_order": {"agree": 0, "disagree": 0, "too_close_to_tell": 1}, "mean_difference": -0.015, "mean_absolute_difference_as_percent_of_the_mean_size": 14.2, "mean_absolute_difference_in_changes_between_members_as_percent_of_their_mean_size": 121.4}}}, {"quantity": "the largest rise on the whole way from the reactants to the products, any desorption included, in eV", "methods_and_checks": ["Plane-wave PAW DFT on slabs in the DFT code, with no zero-point terms. A learned potential proposed the structures, r²SCAN+rVV10 converged them, and any other method is a single point on those. For five abstractions of H from silanes and germane by H or Br atoms in the gas, whose measured activation energies are 0.03 to 0.22 eV, r²SCAN+rVV10 and HSE06-D3(BJ) gave no barrier, and CCSD(T) on r²SCAN+rVV10's paths was 67% too low, so all missed our mark. RPBE has no dispersion term, so can put a state that dispersion binds, as it does a large adsorbed molecule, far too high. The methods' agreement is therefore also counted without it. A value “on a cluster” is a hybrid's on the slab, corrected to the named method on a cluster that is cut from it, and so isn't independent of that hybrid's."], "members": [{"member": "Si(100)-(2×1), with one F on each dimer atom; site 1; (*Si)₂(*SiF)Si", "note": "Its own record lists a doubt. One of its states has partly filled levels, and so no true spin state.", "r²SCAN+rVV10": 0.67, "HSE06-D3(BJ)": 0.83, "rev-vdW-DF2": 0.5, "RPBE": 0.63}, {"member": "Si(111), with one F on each top Si atom; site 1; (*Si)₃Si", "note": "Its own record lists a doubt. One of its states has partly filled levels, and so no true spin state.", "r²SCAN+rVV10": 0.53, "HSE06-D3(BJ)": 0.75, "rev-vdW-DF2": 0.39, "RPBE": 0.67}], "agreement": {"margin": 0.03, "all methods but RPBE": {"on_each_member's_sign": {"agree": 2, "disagree": 0}, "on_each_pair's_order": {"agree": 1, "disagree": 0}}, "all methods": {"on_each_member's_sign": {"agree": 2, "disagree": 0}, "on_each_pair's_order": {"agree": 0, "disagree": 1}}, "HSE06-D3(BJ) against r²SCAN+rVV10": {"on_each_member's_sign": {"agree": 2, "disagree": 0}, "on_each_pair's_order": {"agree": 1, "disagree": 0}, "mean_difference": 0.19, "mean_absolute_difference_as_percent_of_the_mean_size": 31.7, "mean_absolute_difference_in_changes_between_members_as_percent_of_their_mean_size": 42.9}, "rev-vdW-DF2 against r²SCAN+rVV10": {"on_each_member's_sign": {"agree": 2, "disagree": 0}, "on_each_pair's_order": {"agree": 1, "disagree": 0}, "mean_difference": -0.155, "mean_absolute_difference_as_percent_of_the_mean_size": 25.8, "mean_absolute_difference_in_changes_between_members_as_percent_of_their_mean_size": 21.4}, "RPBE against r²SCAN+rVV10": {"on_each_member's_sign": {"agree": 2, "disagree": 0}, "on_each_pair's_order": {"agree": 0, "disagree": 1}, "mean_difference": 0.05, "mean_absolute_difference_as_percent_of_the_mean_size": 15.0, "mean_absolute_difference_in_changes_between_members_as_percent_of_their_mean_size": 128.6}}}, {"quantity": "the saddle's energy from the gas, in eV", "methods_and_checks": ["Plane-wave PAW DFT on slabs in the DFT code, with no zero-point terms. A learned potential proposed the structures, r²SCAN+rVV10 converged them, and any other method is a single point on those. For five abstractions of H from silanes and germane by H or Br atoms in the gas, whose measured activation energies are 0.03 to 0.22 eV, r²SCAN+rVV10 and HSE06-D3(BJ) gave no barrier, and CCSD(T) on r²SCAN+rVV10's paths was 67% too low, so all missed our mark. RPBE has no dispersion term, so can put a state that dispersion binds, as it does a large adsorbed molecule, far too high. The methods' agreement is therefore also counted without it. A value “on a cluster” is a hybrid's on the slab, corrected to the named method on a cluster that is cut from it, and so isn't independent of that hybrid's."], "members": [{"member": "Si(100)-(2×1), with one F on each dimer atom; site 1; (*Si)₂(*SiF)Si", "note": "Its own record lists a doubt. One of its states has partly filled levels, and so no true spin state.", "r²SCAN+rVV10": 0.21, "HSE06-D3(BJ)": 0.45, "rev-vdW-DF2": 0.1, "RPBE": 0.63}, {"member": "Si(111), with one F on each top Si atom; site 1; (*Si)₃Si", "note": "Its own record lists a doubt. One of its states has partly filled levels, and so no true spin state.", "r²SCAN+rVV10": 0.24, "HSE06-D3(BJ)": 0.51, "rev-vdW-DF2": 0.13, "RPBE": 0.67}], "agreement": {"margin": 0.03, "all methods but RPBE": {"on_each_member's_sign": {"agree": 2, "disagree": 0}, "on_each_pair's_order": {"agree": 0, "disagree": 0, "too_close_to_tell": 1}}, "all methods": {"on_each_member's_sign": {"agree": 2, "disagree": 0}, "on_each_pair's_order": {"agree": 0, "disagree": 0, "too_close_to_tell": 1}}, "HSE06-D3(BJ) against r²SCAN+rVV10": {"on_each_member's_sign": {"agree": 2, "disagree": 0}, "on_each_pair's_order": {"agree": 0, "disagree": 0, "too_close_to_tell": 1}, "mean_difference": 0.255, "mean_absolute_difference_as_percent_of_the_mean_size": 113.3, "mean_absolute_difference_in_changes_between_members_as_percent_of_their_mean_size": null}, "rev-vdW-DF2 against r²SCAN+rVV10": {"on_each_member's_sign": {"agree": 2, "disagree": 0}, "on_each_pair's_order": {"agree": 0, "disagree": 0, "too_close_to_tell": 1}, "mean_difference": -0.11, "mean_absolute_difference_as_percent_of_the_mean_size": 48.9, "mean_absolute_difference_in_changes_between_members_as_percent_of_their_mean_size": null}, "RPBE against r²SCAN+rVV10": {"on_each_member's_sign": {"agree": 2, "disagree": 0}, "on_each_pair's_order": {"agree": 0, "disagree": 0, "too_close_to_tell": 1}, "mean_difference": 0.425, "mean_absolute_difference_as_percent_of_the_mean_size": 188.9, "mean_absolute_difference_in_changes_between_members_as_percent_of_their_mean_size": null}}}, {"quantity": "the adsorption energy, in eV", "methods_and_checks": ["Plane-wave PAW DFT on slabs in the DFT code, with no zero-point terms. A learned potential proposed the structures, r²SCAN+rVV10 converged them, and any other method is a single point on those. For five abstractions of H from silanes and germane by H or Br atoms in the gas, whose measured activation energies are 0.03 to 0.22 eV, r²SCAN+rVV10 and HSE06-D3(BJ) gave no barrier, and CCSD(T) on r²SCAN+rVV10's paths was 67% too low, so all missed our mark. RPBE has no dispersion term, so can put a state that dispersion binds, as it does a large adsorbed molecule, far too high. The methods' agreement is therefore also counted without it. A value “on a cluster” is a hybrid's on the slab, corrected to the named method on a cluster that is cut from it, and so isn't independent of that hybrid's."], "members": [{"member": "Si(100)-(2×1), with one F on each dimer atom; site 1; (*Si)₂(*SiF)Si", "note": "Its own record lists a doubt. One of its states has partly filled levels, and so no true spin state.", "r²SCAN+rVV10": -0.46, "CCSD(T) on a cluster": -0.38, "HSE06-D3(BJ)": -0.38, "rev-vdW-DF2": -0.4, "RPBE": 0.06, "ωB97M-V on a cluster": -0.39}, {"member": "Si(111), with one F on each top Si atom; site 1; (*Si)₃Si", "note": "Its own record lists a doubt. One of its states has partly filled levels, and so no true spin state.", "r²SCAN+rVV10": -0.29, "CCSD(T) on a cluster": -0.22, "HSE06-D3(BJ)": -0.24, "rev-vdW-DF2": -0.26, "RPBE": 0.08, "ωB97M-V on a cluster": -0.25}], "agreement": {"margin": 0.03, "all methods but CCSD(T) on a cluster and RPBE and ωB97M-V on a cluster": {"on_each_member's_sign": {"agree": 2, "disagree": 0}, "on_each_pair's_order": {"agree": 1, "disagree": 0}}, "all methods": {"on_each_member's_sign": {"agree": 0, "disagree": 2}, "on_each_pair's_order": {"agree": 0, "disagree": 0, "too_close_to_tell": 1}}, "HSE06-D3(BJ) against r²SCAN+rVV10": {"on_each_member's_sign": {"agree": 2, "disagree": 0}, "on_each_pair's_order": {"agree": 1, "disagree": 0}, "mean_difference": 0.065, "mean_absolute_difference_as_percent_of_the_mean_size": 17.3, "mean_absolute_difference_in_changes_between_members_as_percent_of_their_mean_size": 17.6}, "rev-vdW-DF2 against r²SCAN+rVV10": {"on_each_member's_sign": {"agree": 2, "disagree": 0}, "on_each_pair's_order": {"agree": 1, "disagree": 0}, "mean_difference": 0.045, "mean_absolute_difference_as_percent_of_the_mean_size": 12.0, "mean_absolute_difference_in_changes_between_members_as_percent_of_their_mean_size": 17.6}, "CCSD(T) on a cluster against r²SCAN+rVV10": {"on_each_member's_sign": {"agree": 2, "disagree": 0}, "on_each_pair's_order": {"agree": 1, "disagree": 0}, "mean_difference": 0.075, "mean_absolute_difference_as_percent_of_the_mean_size": 20.0, "mean_absolute_difference_in_changes_between_members_as_percent_of_their_mean_size": 5.9}, "RPBE against r²SCAN+rVV10": {"on_each_member's_sign": {"agree": 0, "disagree": 2}, "on_each_pair's_order": {"agree": 0, "disagree": 0, "too_close_to_tell": 1}, "mean_difference": 0.445, "mean_absolute_difference_as_percent_of_the_mean_size": 118.7, "mean_absolute_difference_in_changes_between_members_as_percent_of_their_mean_size": 88.2}, "ωB97M-V on a cluster against r²SCAN+rVV10": {"on_each_member's_sign": {"agree": 2, "disagree": 0}, "on_each_pair's_order": {"agree": 1, "disagree": 0}, "mean_difference": 0.055, "mean_absolute_difference_as_percent_of_the_mean_size": 14.7, "mean_absolute_difference_in_changes_between_members_as_percent_of_their_mean_size": 17.6}}}, {"quantity": "the reaction energy, in eV", "methods_and_checks": ["Plane-wave PAW DFT on slabs in the DFT code, with no zero-point terms. A learned potential proposed the structures, r²SCAN+rVV10 converged them, and any other method is a single point on those. For five abstractions of H from silanes and germane by H or Br atoms in the gas, whose measured activation energies are 0.03 to 0.22 eV, r²SCAN+rVV10 and HSE06-D3(BJ) gave no barrier, and CCSD(T) on r²SCAN+rVV10's paths was 67% too low, so all missed our mark. RPBE has no dispersion term, so can put a state that dispersion binds, as it does a large adsorbed molecule, far too high. The methods' agreement is therefore also counted without it. A value “on a cluster” is a hybrid's on the slab, corrected to the named method on a cluster that is cut from it, and so isn't independent of that hybrid's."], "members": [{"member": "Si(100)-(2×1), with one F on each dimer atom; site 1; (*Si)₂(*SiF)Si", "note": "Its own record lists a doubt. One of its states has partly filled levels, and so no true spin state.", "r²SCAN+rVV10": -0.95, "CCSD(T) on a cluster": -0.88, "HSE06-D3(BJ)": -0.7, "rev-vdW-DF2": -0.68, "RPBE": -0.65, "ωB97M-V on a cluster": -0.85}, {"member": "Si(111), with one F on each top Si atom; site 1; (*Si)₃Si", "note": "Its own record lists a doubt. One of its states has partly filled levels, and so no true spin state.", "r²SCAN+rVV10": -0.96, "CCSD(T) on a cluster": -0.88, "HSE06-D3(BJ)": -0.7, "rev-vdW-DF2": -0.7, "RPBE": -0.65, "ωB97M-V on a cluster": -0.85}], "agreement": {"margin": 0.03, "all methods but CCSD(T) on a cluster and RPBE and ωB97M-V on a cluster": {"on_each_member's_sign": {"agree": 2, "disagree": 0}, "on_each_pair's_order": {"agree": 0, "disagree": 0, "too_close_to_tell": 1}}, "all methods": {"on_each_member's_sign": {"agree": 2, "disagree": 0}, "on_each_pair's_order": {"agree": 0, "disagree": 0, "too_close_to_tell": 1}}, "HSE06-D3(BJ) against r²SCAN+rVV10": {"on_each_member's_sign": {"agree": 2, "disagree": 0}, "on_each_pair's_order": {"agree": 0, "disagree": 0, "too_close_to_tell": 1}, "mean_difference": 0.255, "mean_absolute_difference_as_percent_of_the_mean_size": 26.7, "mean_absolute_difference_in_changes_between_members_as_percent_of_their_mean_size": null}, "rev-vdW-DF2 against r²SCAN+rVV10": {"on_each_member's_sign": {"agree": 2, "disagree": 0}, "on_each_pair's_order": {"agree": 0, "disagree": 0, "too_close_to_tell": 1}, "mean_difference": 0.265, "mean_absolute_difference_as_percent_of_the_mean_size": 27.7, "mean_absolute_difference_in_changes_between_members_as_percent_of_their_mean_size": null}, "CCSD(T) on a cluster against r²SCAN+rVV10": {"on_each_member's_sign": {"agree": 2, "disagree": 0}, "on_each_pair's_order": {"agree": 0, "disagree": 0, "too_close_to_tell": 1}, "mean_difference": 0.075, "mean_absolute_difference_as_percent_of_the_mean_size": 7.9, "mean_absolute_difference_in_changes_between_members_as_percent_of_their_mean_size": null}, "RPBE against r²SCAN+rVV10": {"on_each_member's_sign": {"agree": 2, "disagree": 0}, "on_each_pair's_order": {"agree": 0, "disagree": 0, "too_close_to_tell": 1}, "mean_difference": 0.305, "mean_absolute_difference_as_percent_of_the_mean_size": 31.9, "mean_absolute_difference_in_changes_between_members_as_percent_of_their_mean_size": null}, "ωB97M-V on a cluster against r²SCAN+rVV10": {"on_each_member's_sign": {"agree": 2, "disagree": 0}, "on_each_pair's_order": {"agree": 0, "disagree": 0, "too_close_to_tell": 1}, "mean_difference": 0.105, "mean_absolute_difference_as_percent_of_the_mean_size": 11.0, "mean_absolute_difference_in_changes_between_members_as_percent_of_their_mean_size": null}}}]}